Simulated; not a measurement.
{"material": "amorphous SiO₂/largely crystalline HfO₂ with an oxide layer of 50% Lu and 50% V", "family": "dipole layers between amorphous silica and largely crystalline hafnia", "design": {"dopant": "V", "codopant": "Lu", "share": 50}, "added_cations_1e14_per_cm2": {"Lu": 3.63, "V": 3.63}, "method": "Learned potentials made this structure. NEP89 quenched the two films, and PET-MAD relaxed them, and then, with every mass set to 25 u, melted the middle of the stack at 5000 K, held it at 3200 K for 4.5 ps, cooled it to 1400 K in 9 ps and then to 100 K, and relaxed it. r²SCAN at 500 eV (PAW, Γ point, dipole correction) then relaxed it for up to 12 steps, towards 0.12 eV/Å. Atoms tagged 0 stayed where the potentials put them, and those tagged 2 moved as one body. The undoped stacks' and crystalline oxides' values were calculated beforehand in the DFT code, with the same PAW files. A threshold shift is the vacuum step of a blank, which is the same stack with a layer of HfO₂, less this stack's.", "check_against_measurements": "This method missed its check: for six elements, differences between mean shifts were 0.32 V off, where 0.25 was allowed and predicting no change gives 0.44. That supports a large change's direction, and not its size. The other quantities are unchecked. No measured shift was compared for Lu. No measured shift was compared for V.", "limits": "There is no silicon channel, gate metal or fixed charge, and the layer was put at the interface by hand. The potentials have no explicit long-range electrostatics. PET-MAD's energies favour large dipoles more than r²SCAN's do, so it probably exaggerates differences between layers. The slab's free faces can set its gap. The melt's height is fixed by an assumed volume for each oxide, which the added thickness mostly repeats.", "note": "This is one small glass. Its step scatters from glass to glass by 0.6 to 1.2 V, depending on the layer, so only the mean of many is a prediction. A state's shares are as the DFT code divides it among the atoms, and another division would give other shares.", "zero_of_the_shifts": "The blank only adds HfO₂ to HfO₂, which should shift nothing, yet its vacuum step lies 0.26 ± 0.05 V from that of the stack with no layer, for an unknown cause. So the zero of these shifts is unsure by about that much, and those from the blank were mostly more negative than the measured ones. This layer's mean shift is negative from the blank and positive from the stack with no layer, so the calculation doesn't show which way it moves a threshold.", "threshold_shift_of_all_cells_V": {"mean": -0.132, "standard_error": 0.076, "cells": 128, "mean_from_the_stack_with_no_layer": 0.132}, "r2SCAN": {"vacuum_step_hafnia_less_silica_eV": -2.414, "slab_gap_eV": 1.495, "highest_filled_state_shares": {"O": 0.9, "Si": 0.03, "Hf": 0.0, "V": 0.0, "Lu": 0.06}, "lowest_empty_state_shares": {"O": 0.22, "Si": 0.0, "Hf": 0.03, "V": 0.75, "Lu": 0.0}, "threshold_shift_V": 1.68, "largest_force_left_eV_per_angstrom": 0.1, "dopants": {"Lu": {"effective_coordination_number": 4.73, "oxygen_bond_angstrom": 2.142, "share_of_its_oxygens_on_Si": 0.47, "share_of_its_oxygens_on_Hf": 0.42}, "V": {"effective_coordination_number": 3.94, "oxygen_bond_angstrom": 1.726, "share_of_its_oxygens_on_Si": 0.29, "share_of_its_oxygens_on_Hf": 0.59}}, "Si_O_Si_bridges": 38, "oxygens_on_one_Si": 21, "O_O_bonds": 0}, "structure_from_the_learned_potentials": {"cell_angstrom": [10.5, 10.5, 30.0], "elements": "O O Si O O O O O O O Si O O O Si Si O O Si Si O O Si Si O O Si O Si Si O Si Si Si Si Si O Si Si O Si O Si O O O O O Si O O O O O O Si O O O O O O O Si O O Si O O O O O O Hf Hf Hf O O O Hf O O O O O Hf O O O Hf Hf Hf O O O Hf O O O O O Hf O O O O O O O Hf O O O O Hf O Hf O O Hf Hf O O O Hf O O O O O Hf O Hf Hf Hf Hf O Hf O O O Hf O Hf V O Lu V Lu O O O O Lu O O O O O O V O O V O O Lu O", "tags": "101000101101001011110110100000111000111111111010111100001000001000010111221122212111221111121222212112122121221211111212211122222221111211122221111111111111111111111111", "positions_angstrom": [[10.418, 1.031, 11.987], [10.096, 2.97, 6.319], [0.7, 10.185, 11.638], [10.276, 7.886, 8.442], [8.275, 9.634, 7.798], [0.673, 5.413, 7.56], [8.478, 5.143, 10.501], [6.567, 9.819, 5.654], [7.795, 7.568, 12.913], [3.611, 9.518, 15.461], [7.968, 6.648, 6.668], [4.087, 3.873, 12.968], [10.433, 0.871, 7.863], [6.603, 4.826, 8.66], [5.275, 3.226, 13.877], [10.237, 1.318, 6.308], [8.183, 2.549, 10.741], [0.455, 6.27, 16.27], [0.288, 7.272, 15.004], [7.264, 7.999, 11.364], [8.426, 7.992, 5.812], [3.347, 1.71, 11.302], [0.049, 2.523, 12.675], [3.906, 7.888, 8.218], [1.086, 6.304, 9.982], [9.047, 0.356, 5.684], [1.273, 0.52, 8.694], [5.052, 3.951, 6.838], [8.095, 9.594, 6.186], [8.754, 8.41, 8.75], [6.088, 4.074, 11.0], [2.527, 8.812, 16.512], [3.086, 2.577, 9.877], [2.573, 0.771, 6.154], [4.541, 2.48, 7.289], [5.128, 10.182, 6.319], [0.147, 8.753, 11.993], [5.768, 2.02, 17.496], [6.668, 2.573, 11.348], [3.022, 7.836, 12.867], [6.878, 5.242, 10.206], [2.755, 3.925, 10.738], [2.931, 3.108, 12.177], [1.628, 2.831, 13.066], [7.83, 4.174, 16.979], [2.347, 10.496, 7.59], [10.378, 3.591, 11.432], [4.578, 6.407, 8.069], [9.225, 3.716, 10.303], [8.444, 8.507, 10.33], [6.484, 6.707, 10.747], [6.886, 9.492, 14.833], [7.896, 7.128, 8.237], [5.435, 1.147, 7.001], [3.135, 2.264, 6.493], [9.962, 4.317, 7.281], [5.926, 1.323, 10.755], [4.354, 2.448, 8.895], [2.32, 7.533, 7.979], [6.473, 6.124, 6.31], [8.878, 5.3, 6.558], [1.109, 0.936, 5.473], [4.057, 8.672, 9.632], [0.96, 6.769, 8.454], [9.624, 3.639, 8.728], [4.681, 8.892, 7.204], [5.628, 5.337, 7.461], [1.779, 2.002, 9.165], [3.78, 10.468, 5.395], [3.116, 7.461, 17.135], [1.927, 0.175, 20.419], [1.145, 10.16, 10.05], [5.795, 5.646, 22.595], [7.05, 2.144, 24.176], [1.102, 5.466, 20.576], [8.664, 0.358, 18.844], [8.518, 5.648, 22.781], [5.796, 2.144, 22.594], [5.758, 0.395, 24.551], [3.391, 0.375, 19.011], [5.756, 7.401, 24.55], [4.507, 1.916, 14.469], [9.782, 9.017, 19.018], [5.752, 4.362, 14.912], [0.503, 3.896, 24.542], [9.634, 7.396, 23.069], [7.374, 8.992, 18.944], [2.859, 5.52, 19.487], [7.208, 0.421, 20.582], [5.965, 9.252, 20.509], [5.308, 0.313, 15.209], [7.052, 9.143, 24.176], [7.236, 7.442, 20.857], [3.27, 2.147, 22.79], [5.799, 9.141, 22.593], [9.633, 3.896, 23.068], [0.504, 0.396, 24.543], [2.186, 9.842, 17.689], [8.52, 9.145, 22.782], [7.236, 3.95, 20.355], [1.436, 8.479, 15.283], [4.382, 7.399, 23.08], [2.442, 4.326, 17.224], [8.2, 7.394, 24.599], [2.945, 3.896, 24.602], [1.916, 7.626, 20.166], [5.757, 3.898, 24.551], [2.026, 3.66, 20.71], [8.198, 3.896, 24.595], [1.795, 9.145, 24.176], [4.649, 0.363, 20.966], [0.503, 7.396, 24.543], [9.927, 0.355, 20.95], [2.177, 2.072, 18.808], [6.161, 2.141, 20.541], [4.744, 4.0, 20.82], [0.763, 2.029, 20.435], [0.546, 5.64, 22.586], [5.391, 6.015, 18.585], [1.796, 5.644, 24.175], [7.052, 5.646, 24.176], [10.025, 3.997, 20.926], [4.542, 9.148, 19.056], [2.023, 10.298, 12.689], [9.633, 0.397, 23.07], [3.268, 9.149, 22.79], [2.944, 0.397, 24.605], [3.269, 5.648, 22.789], [0.543, 2.144, 22.588], [8.199, 0.395, 24.598], [4.384, 0.397, 23.082], [4.714, 2.0, 19.149], [6.076, 5.623, 20.49], [3.657, 7.282, 19.066], [0.631, 9.125, 20.514], [4.385, 3.898, 23.079], [9.34, 8.039, 15.146], [6.218, 5.144, 16.647], [7.068, 1.909, 18.542], [0.545, 9.141, 22.588], [8.516, 2.145, 22.782], [1.797, 2.146, 24.174], [2.942, 7.396, 24.604], [3.404, 3.648, 19.028], [0.843, 4.806, 17.129], [10.385, 3.527, 16.72], [1.213, 7.008, 11.857], [8.475, 7.699, 19.607], [4.717, 10.186, 10.957], [4.747, 0.718, 17.168], [6.54, 2.633, 13.013], [9.613, 2.582, 13.955], [6.867, 6.867, 15.573], [8.719, 2.336, 15.823], [4.714, 7.316, 20.919], [8.949, 0.605, 16.976], [0.478, 6.428, 13.694], [5.115, 3.555, 17.442], [0.252, 5.201, 18.743], [6.592, 1.752, 16.03], [3.044, 9.289, 13.64], [9.856, 7.345, 20.897], [8.25, 6.275, 18.796], [7.677, 7.999, 14.601], [9.785, 2.078, 19.095], [6.307, 9.193, 11.634], [8.868, 3.994, 18.962], [4.518, 10.003, 13.254]]}, "structure_after_r2SCAN": {"cell_angstrom": [10.5, 10.5, 30.0], "elements": "O O Si O O O O O O O Si O O O Si Si O O Si Si O O Si Si O O Si O Si Si O Si Si Si Si Si O Si Si O Si O Si O O O O O Si O O O O O O Si O O O O O O O Si O O Si O O O O O O Hf Hf Hf O O O Hf O O O O O Hf O O O Hf Hf Hf O O O Hf O O O O O Hf O O O O O O O Hf O O O O Hf O Hf O O Hf Hf O O O Hf O O O O O Hf O Hf Hf Hf Hf O Hf O O O Hf O Hf V O Lu V Lu O O O O Lu O O O O O O V O O V O O Lu O", "tags": "101000101101001011110110100000111000111111111010111100001000001000010111221122212111221111121222212112122121221211111212211122222221111211122221111111111111111111111111", "positions_angstrom": [[10.519, 0.856, 11.934], [10.096, 2.97, 6.319], [0.82, 10.015, 11.599], [10.276, 7.886, 8.442], [8.275, 9.634, 7.798], [0.673, 5.413, 7.56], [8.495, 5.022, 10.56], [6.567, 9.819, 5.654], [8.09, 7.329, 12.819], [4.044, 9.202, 15.418], [7.968, 6.648, 6.668], [4.208, 3.595, 13.115], [10.433, 0.871, 7.863], [6.603, 4.826, 8.66], [5.481, 2.915, 13.876], [10.237, 1.318, 6.308], [8.295, 2.416, 10.716], [1.046, 5.862, 16.127], [0.758, 6.94, 14.944], [7.355, 7.854, 11.385], [8.426, 7.992, 5.812], [3.475, 1.594, 11.287], [0.17, 2.366, 12.557], [3.906, 7.888, 8.218], [1.104, 6.198, 9.935], [9.047, 0.356, 5.684], [1.273, 0.52, 8.694], [5.052, 3.951, 6.838], [8.095, 9.594, 6.186], [8.754, 8.41, 8.75], [6.152, 3.881, 10.972], [3.102, 8.316, 16.447], [3.126, 2.518, 9.908], [2.573, 0.771, 6.154], [4.541, 2.48, 7.289], [5.128, 10.182, 6.319], [0.323, 8.548, 11.895], [6.459, 1.533, 17.283], [6.745, 2.356, 11.199], [3.337, 7.775, 12.784], [6.905, 5.118, 10.225], [2.872, 3.839, 10.847], [3.06, 2.945, 12.23], [1.724, 2.635, 13.05], [8.457, 3.713, 16.806], [2.347, 10.496, 7.59], [10.506, 3.456, 11.351], [4.578, 6.407, 8.069], [9.286, 3.633, 10.301], [8.441, 8.489, 10.33], [6.525, 6.581, 10.791], [7.279, 9.1, 14.763], [7.896, 7.128, 8.237], [5.435, 1.147, 7.001], [3.135, 2.264, 6.493], [9.962, 4.317, 7.281], [6.08, 1.136, 10.454], [4.354, 2.448, 8.895], [2.32, 7.533, 7.979], [6.473, 6.124, 6.31], [8.878, 5.3, 6.558], [1.109, 0.936, 5.473], [4.07, 8.59, 9.667], [0.96, 6.769, 8.454], [9.624, 3.639, 8.728], [4.681, 8.892, 7.204], [5.628, 5.337, 7.461], [1.784, 1.98, 9.234], [3.78, 10.468, 5.395], [3.788, 6.931, 16.872], [2.762, -0.285, 20.319], [1.232, 10.084, 10.01], [6.665, 5.117, 22.332], [7.92, 1.615, 23.914], [1.986, 4.952, 20.332], [9.45, -0.174, 18.578], [9.388, 5.119, 22.519], [6.666, 1.615, 22.332], [6.628, -0.134, 24.289], [4.225, -0.154, 18.924], [6.626, 6.872, 24.288], [4.81, 1.7, 14.707], [10.622, 8.511, 18.728], [6.194, 4.049, 14.762], [1.373, 3.367, 24.28], [10.504, 6.867, 22.807], [8.21, 8.49, 18.693], [3.73, 4.992, 19.215], [8.015, -0.069, 20.331], [6.829, 8.709, 20.239], [5.705, -0.012, 15.026], [7.922, 8.614, 23.914], [8.075, 6.874, 20.551], [4.14, 1.618, 22.528], [6.668, 8.612, 22.33], [10.502, 3.367, 22.806], [1.374, -0.134, 24.281], [2.846, 9.121, 17.829], [9.39, 8.616, 22.52], [8.053, 3.477, 20.047], [1.908, 8.146, 15.269], [5.252, 6.87, 22.818], [3.158, 3.834, 16.914], [9.069, 6.865, 24.337], [3.814, 3.367, 24.34], [2.753, 7.054, 20.011], [6.626, 3.369, 24.289], [2.857, 3.128, 20.443], [9.067, 3.367, 24.332], [2.665, 8.616, 23.914], [5.475, -0.212, 20.718], [1.372, 6.867, 24.281], [10.756, -0.188, 20.676], [2.93, 1.5, 18.544], [7.004, 1.678, 20.278], [5.576, 3.494, 20.612], [1.543, 1.528, 20.173], [1.416, 5.111, 22.324], [6.182, 5.583, 18.329], [2.666, 5.115, 23.912], [7.921, 5.117, 23.913], [10.867, 3.479, 20.67], [5.389, 8.623, 18.798], [2.087, 10.109, 12.742], [10.503, -0.132, 22.808], [4.138, 8.62, 22.528], [3.814, -0.132, 24.343], [4.138, 5.119, 22.526], [1.413, 1.615, 22.326], [9.069, -0.134, 24.335], [5.254, -0.132, 22.819], [5.456, 1.522, 19.022], [6.826, 5.106, 20.242], [4.426, 6.806, 18.797], [1.505, 8.636, 20.201], [5.254, 3.369, 22.817], [9.809, 7.69, 15.074], [6.862, 4.718, 16.469], [7.787, 1.376, 18.265], [1.415, 8.612, 22.326], [9.386, 1.616, 22.52], [2.667, 1.616, 23.912], [3.812, 6.867, 24.341], [4.131, 3.103, 18.709], [1.57, 4.353, 16.85], [11.03, 3.097, 16.54], [1.55, 6.882, 11.753], [9.353, 7.197, 19.337], [4.864, 10.071, 10.941], [5.402, 0.247, 17.046], [6.522, 2.193, 12.839], [9.71, 2.457, 13.808], [7.391, 6.466, 15.453], [9.264, 1.902, 15.722], [5.534, 6.803, 20.664], [9.676, 0.087, 16.72], [0.941, 6.175, 13.585], [5.805, 3.068, 17.286], [1.122, 4.69, 18.51], [7.166, 1.305, 15.781], [3.218, 9.162, 13.641], [10.694, 6.866, 20.625], [9.219, 5.84, 18.433], [8.131, 7.662, 14.517], [10.525, 1.58, 18.859], [6.369, 8.997, 11.796], [9.706, 3.542, 18.681], [4.619, 10.029, 13.219]]}, "run_times": ["melt and quench of 2 cells with the learned potential PET-MAD, 64 runs (168 atoms): 2,407 to 5,410 s each on 4 vCPUs (AMD EPYC, Intel Xeon).", "r²SCAN relaxation, 128 runs (168 atoms): 108 to 1,601 s each on 16 vCPUs (AMD EPYC, Intel Xeon).", "HSE06 single point, 4 runs (168 atoms): 664 to 1,218 s each on 16 vCPUs (AMD EPYC, Intel Xeon)."]}